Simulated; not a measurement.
{"formula": "KSnAsS5", "space_group": "Pbam", "property": "lattice thermal conductivity", "of": {"temperature_K": 600}, "method": {"name": "the phonons' Boltzmann equation with three-phonon, four-phonon and isotope scattering, and wave-like tunnelling between branches, on forces from r²SCAN+rVV10", "program": "The DFT code, phono3py 4.13 and FourPhonon 1.3, with our own scripts for the force constants", "known_error": "In our tests near 300 K, some in PBEsol, crystals that were too anharmonic for this method or had imaginary modes came out at 0.3 to 4 times the measured value."}, "notes": ["An element's sites are numbered in the order in which the structure lists them.", "Wavevectors q are in the reciprocal axes of the conventional cell.", "The values leave out spin–orbit coupling.", "The remaining notes are on the crystal's structure and ground state.", "The gap in r²SCAN+rVV10 is typically 20 to 30% too narrow, by our tests."], "caution": "Some of these results are doubtful; see the notes after them.", "structure": {"cell": {"a": 8.121, "b": 13.799, "c": 7.44}, "sites": [["K", "4g", 0.1079, 0.339, 0], ["Sn", "4e", 0, 0, 0.233], ["As", "4h", 0.2006, 0.7744, 0.5], ["S", "4g", 0.212, 0.0397, 0], ["S", "4h", 0.1288, 0.4083, 0.5], ["S", "4h", 0.2164, 0.0238, 0.5], ["S", "8i", 0.049, 0.816, 0.263]], "relaxed_in": "r²SCAN+rVV10", "starting_structure": "a measured one from the Crystallography Open Database"}, "values": {"conductivity_W_per_m_K": null}, "ground_state": {"method": "r²SCAN+rVV10", "program": "dft", "energy_above_hull_meV_per_atom": 1, "magnetic_order": "none"}, "notes_on_the_results": {"notes": ["The conductivity isn't settled, since at 600 K the calculated widths of its phonons are on average 13.7% of their frequencies, and we trust this perturbation theory only up to 8%. Without four-phonon scattering, whose calculated rates are unsure once they are so high, the mean width would be 6.9%. The fitted force constants give no imaginary phonon.", "The solution itself came to 0.36 W/(m K), as a mean over directions. That and the figures below may be far off, and count as no values. In our tests, crystals that were too anharmonic mostly came out at 0.4 to 0.9 times their measured conductivities, but CuI at 4 times. The force constants were fitted to the forces in 46 randomly displaced supercells, with Born charges found by perturbation theory with r²SCAN.", "By direction, the solution came to 0.27 W/(m K) along a, 0.32 along b and 0.50 along c.", "The heat capacity is 1.55 MJ/(m³ K). In displacements as large as classical thermal motion's, the cubic forces are 26% of the harmonic ones. The strongest bonds set that figure, which says little of a loosely held atom. Over all the modes, most of which carry little heat, the phonons' widths are on average 13.7% of their frequencies, and would be 6.9% without four-phonon scattering. Four-phonon collisions make 37% of the scattering of those that carry the heat.", "Half of the heat is carried by phonons below 29 cm⁻¹, and nine tenths below 224, in a spectrum that reaches 512 and whose widest gap runs from 382 to 509. Half is carried by free paths of over 2.8 nm, in modes that hold 0.74% of the heat capacity. Half is carried by phonons that are faster than 1.7 km/s, and half by those that live longer than 1.5 ps. These medians follow whichever modes still carry the heat, so more scattering can raise them.", "By frequency, in steps of 50 cm⁻¹ from zero, the shares of the heat are 68, 11, 4, 4, 6 and 4%, with 4% above 300. By branch, counted from the lowest at each wavevector, the first 6 carry 17, 16, 21, 5, 6 and 2%, and the other 90 together 33%.", "These are the 8 modes with the largest shares of the heat on this mesh of 147 wavevectors, each with its number of equivalent wavevectors, its frequency, speed and lifetime, and their joint share: branch 3 at q = (0, 0, 1/7), ×2, 28 cm⁻¹, 4.1 km/s, 6.2 ps, 7.8%; branch 2 at q = (1/7, 0, 0), ×2, 13 cm⁻¹, 2.1 km/s, 13 ps, 4.0%; branch 3 at q = (2/7, 1/3, 1/7), ×8, 29 cm⁻¹, 3.2 km/s, 1.6 ps, 3.6%; branch 5 at q = (1/7, 1/3, 0), ×4, 33 cm⁻¹, 2.4 km/s, 3.1 ps, 2.8%; branch 3 at q = (1/7, 0, 1/7), ×4, 29 cm⁻¹, 3.7 km/s, 1.4 ps, 2.5%; branch 1 at q = (1/7, 0, 1/7), ×4, 16 cm⁻¹, 1.9 km/s, 4.9 ps, 2.4%; branch 2 at q = (1/7, 0, 1/7), ×4, 16 cm⁻¹, 2.3 km/s, 3.4 ps, 2.4%; branch 1 at q = (0, 1/3, 1/7), ×4, 18 cm⁻¹, 1.9 km/s, 3.8 ps, 2.1%. The modes nearest Γ also stand for the longer waves that the mesh misses, so their shares, and those of the lowest frequencies, depend on the mesh. The four-phonon rates are sampled at random, so the lifetime and share of a mode that is scattered mostly that way can be far off.", "It would be 33% higher without four-phonon scattering, 1% higher with one isotope of each element, and the same by relaxation times. Tunnelling between modes gives 58% of it, or 0.21 W/(m K), which is left out of the shares of the heat above. Our own correction for the longest sound waves, which phono3py's mesh samples poorly, gives 6% of the conductivity. In grains of 100 nm, whose walls scatter every phonon, it is 0.35 W/(m K), or 97% as much. That includes 0.21 W/(m K) of tunnelling, which was calculated again with the walls' scattering added to the modes' widths. Of the heat in those grains, tunnelling aside, half is carried below 30 cm⁻¹ and nine tenths below 235, and the lowest three branches carry 51%. With tunnelling, the conductivity within such a grain is 0.26 W/(m K) along a, 0.31 along b and 0.48 along c. Tunnelling isn't calculated again for the mean values without four-phonon scattering and with one isotope of each element, but is held at 0.21 W/(m K).", "By the fitted force constants, the lowest optical mode at Γ is 29 cm⁻¹, moving the atoms mostly along c, with 44% of its kinetic energy on S (14% on S2 and 12% on S3), 40% on Sn and 14% on As; and the lowest mode of the waves that double the cell, at q = (1/2, 1/2, 0), is 15 cm⁻¹, moving the atoms mostly along c, with 43% of its kinetic energy on S (12% on S2 and 11% on S3), 37% on Sn and 16% on As. Under 40 cm⁻¹ the fit can be off by tens of cm⁻¹, and can hide a weak instability. A mode can be low because its atoms are heavy, so these shares needn't show which atom is held most loosely.", "At 600 K its phonons are strongly damped. Heat then also shifts their frequencies, which is left out, and can change the value by a third or more.", "A separate calculation of its harmonic spectrum, by frozen waves, found no imaginary mode at its own wavevectors."]}, "run_times": {"this_property": ["Drawing of randomly displaced supercells: 3 s on 4 vCPUs (AMD EPYC).", "r²SCAN+rVV10 single point, 50 runs: from 7 s (96 atoms, 2 k-points) to 3.0 min (160 atoms, 2×2×2 k-mesh) on 16 vCPUs, summing to 23 min.", "r²SCAN DFPT permittivity and Born charges with their ground state (32 atoms, 18 k-points, further k-points of its own for the field's response): 97 s on 16 vCPUs (AMD EPYC).", "phono3py and FourPhonon, phonon Boltzmann transport with three-phonon scattering and randomly sampled four-phonon processes, after a fit of force constants to given forces (32 atoms, 147 three-phonon q-points): 8.0 min on 16 vCPUs (AMD EPYC).", "Together these used 8.8 vCPU-hours."]}}